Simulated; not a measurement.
{"material": "PtSTe on WSe₂", "family": "stacked monolayers of transition-metal dichalcogenides", "design": {"first": "WSe2", "second": "PtSTe"}, "what": "The band offsets of one monolayer on another. The barrier for an electron is the second sheet's conduction edge less the first's, and for a hole the first's valence edge less the second's. Where a sheet's two faces are of different elements, the one named last faces the other sheet. A polar sheet's free structure may be given either way up. No sheet's stability was tested. Structures are Cartesian, in Å.", "method": "Each free sheet is relaxed in r²SCAN+rVV10 within its structure type, after a rough relaxation in PBEsol. Its band edges against the vacuum are HSE06's, with r²SCAN's shift by spin–orbit coupling. A slightly strained common cell, relaxed in r²SCAN+rVV10, adds the dipole that joining makes. It stands for a twisted or incommensurate stack, on which the spacing and binding depend. The sheets' mixing of states and screening of each other are left out, as are excitons, and an alloy is one ordered cell. All is in VASP, without spin polarisation.", "check_against_measurements": {"summary": "Five measured barriers for electrons, all between dichalcogenides of Mo, W or Pt, were missed by 0.07 eV on average, and the difference between two that share a sheet by 0.13 eV, against 0.29 for predicting no change. Three are differences of excitons' energies that neglect their binding, so are probably too small (Baranowski 2017, Catanzaro 2023, Zhao 2024), one is converted from a valence offset (Li 2021, with Goryca 2019's gaps), and the only one from tunnelling spectra was missed by 0.26 eV (Zhang 2025). No polar sheet, no sheet of Zr, Hf or Pd, and no gap or binding energy was checked.", "properties": {"barrier for electrons": {"bar": "missed, with only five measured junctions and four independent changes, where it asks for six of each (their error in a change was 0.13 eV, against 0.29 for predicting none)", "least_change_taken_as_resolved": "0.3 eV"}}, "failed": {"barrier for holes": "an error in a change of 1.12 eV, against a bar of 0.35 and 1.07 for predicting no change, mostly through three doubtful measurements among nine"}}, "caution": "Some of these results are doubtful; see the notes after them.", "first": {"name": "WSe2", "formula": "WSe2", "structure_type": "trigonal prisms, like MoS₂", "edges_against_the_facing_vacuum_eV": {"r2SCAN": {"valence": -5.308, "conduction": -3.622}, "HSE06": {"valence": -5.493, "conduction": -3.472}, "HSE06_with_spin_orbit_shift": {"valence": -5.248, "conduction": -3.527}}, "edges_in_this_cell's_zone": ["K", "K"], "gap_eV": 1.72, "least_direct_gap_eV": 1.72, "vacuum_rise_from_far_to_facing_side_eV": -0.0, "before_relaxing": {"symbols": ["Se", "W", "Se"], "cell": [[3.3667, 0.0, 0.0], [-1.68335, 2.915648, 0.0], [0.0, 0.0, 17.362545]], "positions": [[-0.0, 1.943765, 7.0], [0.0, 0.0, 8.681272], [-0.0, 1.943765, 10.362545]]}, "relaxed": {"symbols": ["Se", "W", "Se"], "cell": [[3.304491, 0.0, 0.0], [-1.652245, 2.861773, 0.0], [0.0, 0.0, 17.333978]], "positions": [[-0.0, 1.907849, 7.0], [-0.0, 0.0, 8.666989], [-0.0, 1.907849, 10.333978]]}}, "second": {"name": "PtSTe", "formula": "PtTeS", "structure_type": "octahedra, like CdI₂", "edges_against_the_facing_vacuum_eV": {"r2SCAN": {"valence": -4.989, "conduction": -3.911}, "HSE06": {"valence": -5.158, "conduction": -3.717}, "HSE06_with_spin_orbit_shift": {"valence": -4.976, "conduction": -3.746}}, "edges_in_this_cell's_zone": ["Γ", "K"], "gap_eV": 1.23, "least_direct_gap_eV": 1.786, "vacuum_rise_from_far_to_facing_side_eV": -1.621, "before_relaxing": {"symbols": ["S", "Pt", "Te"], "cell": [[3.4463, 0.0, 0.0], [-1.72315, 2.984583, 0.0], [0.0, 0.0, 17.243592]], "positions": [[-0.0, 1.989722, 7.0], [0.0, 0.0, 8.359818], [1.72315, 0.994861, 10.243592]]}, "relaxed": {"symbols": ["S", "Pt", "Te"], "cell": [[3.755893, 0.0, 0.0], [-1.877947, 3.252699, 0.0], [0.0, 0.0, 16.6527]], "positions": [[-0.0, 2.168466, 7.0], [-0.0, 0.0, 8.208981], [1.877947, 1.084233, 9.6527]]}}, "alignment": "type I, with both carriers lowest in PtSTe", "barriers_from_first_into_second_eV": {"electron": -0.24, "hole": -0.25}, "stack": {"principal_strains": [[-0.0078, -0.0078], [0.008, 0.008]], "spacing_A": 3.703, "rigid_binding_meV_per_A2": 15.97, "rise_of_second_sheet_by_the_dipole_eV": -0.021, "before_relaxing": {"symbols": ["Se", "W", "Se", "Se", "W", "Se", "Se", "W", "Se", "Se", "W", "Se", "S", "Pt", "Te", "S", "Pt", "Te", "S", "Pt", "Te"], "cell": [[6.557394, 0.0, 0.0], [-3.278697, 5.67887, 0.0], [0.0, 0.0, 23.415678]], "positions": [[-0.0, 1.892957, 7.0], [0.0, 0.0, 8.666989], [-0.0, 1.892957, 10.333978], [-1.639348, 4.732392, 7.0], [-1.639348, 2.839435, 8.666989], [-1.639348, 4.732392, 10.333978], [3.278697, 1.892957, 7.0], [3.278697, 0.0, 8.666989], [3.278697, 1.892957, 10.333978], [1.639349, 4.732392, 7.0], [1.639349, 2.839435, 8.666989], [1.639349, 4.732392, 10.333978], [2.495798, 0.17, 16.415678], [3.588697, 2.062957, 15.206697], [1.402899, 2.062957, 13.762978], [-0.782899, 2.062957, 16.415678], [0.31, 3.955913, 15.206697], [-1.875798, 3.955914, 13.762978], [2.495798, 3.955914, 16.415678], [0.31, 0.17, 15.206697], [4.681596, 0.17, 13.762978]]}, "relaxed": {"symbols": ["Se", "W", "Se", "Se", "W", "Se", "Se", "W", "Se", "Se", "W", "Se", "S", "Pt", "Te", "S", "Pt", "Te", "S", "Pt", "Te"], "cell": [[6.557394, 0.0, 0.0], [-3.278697, 5.67887, 0.0], [0.0, 0.0, 23.682679]], "positions": [[-0.000314, 1.893028, 7.000524], [-0.00082, 0.000371, 8.677412], [-0.003819, 1.893125, 10.357387], [-1.639061, 4.732908, 7.0], [-1.63963, 2.84039, 8.678228], [-1.637445, 4.737632, 10.351205], [3.27902, 1.893136, 7.000947], [3.280441, 0.000919, 8.677723], [3.280129, 1.893675, 10.360665], [1.639545, 4.731749, 7.000306], [1.639182, 2.837435, 8.678467], [1.640195, 4.726732, 10.354812], [2.494671, 0.168504, 16.682679], [3.58806, 2.062597, 15.488185], [1.407497, 2.064051, 14.056411], [-0.781549, 2.063071, 16.682376], [0.310171, 3.955483, 15.483205], [-1.877985, 3.949269, 14.061757], [2.495164, 3.957488, 16.682346], [0.310103, 0.170179, 15.481624], [4.678629, 0.175135, 14.058644]]}}, "notes_on_the_results": {"warnings": ["One barrier is too near zero for this method to settle the type of alignment."]}, "run_times": ["r²SCAN+rVV10 relaxation of a free sheet in VASP, on 10×10 k-points (3 atoms): 314 s on 16 vCPUs (Intel Xeon).", "r²SCAN and HSE06 bands of a free sheet in VASP, on 18×18 k-points (3 atoms): 209 s on 16 vCPUs (Intel Xeon).", "r²SCAN bands of a free sheet with spin–orbit coupling in VASP, on 36×36 k-points (3 atoms): 575 s on 16 vCPUs (AMD EPYC).", "r²SCAN+rVV10 relaxation of a free sheet in VASP, on 8×8 k-points (3 atoms): 341 s on 16 vCPUs (Intel Xeon).", "r²SCAN and HSE06 bands of a free sheet in VASP, on 12×12 k-points (3 atoms): 122 s on 16 vCPUs (AMD EPYC).", "r²SCAN bands of a free sheet with spin–orbit coupling in VASP, on 24×24 k-points (3 atoms): 206 s on 16 vCPUs (Intel Xeon).", "r²SCAN+rVV10 search for the stack's spacing in VASP, on 4×4 k-points (21 atoms): 975 s on 16 vCPUs (Intel Xeon).", "r²SCAN+rVV10 relaxation of the stack in VASP, on 4×4 k-points (21 atoms): 441 s on 16 vCPUs (AMD EPYC).", "r²SCAN+rVV10 energy and dipole of the stack in VASP, on 4×4 k-points (21 atoms): 317 s on 16 vCPUs (Intel Xeon).", "r²SCAN+rVV10 energy and dipole of the stack's lower sheet in VASP, on 4×4 k-points (12 atoms): 133 s on 16 vCPUs (AMD EPYC).", "r²SCAN+rVV10 energy and dipole of the stack's upper sheet in VASP, on 4×4 k-points (9 atoms): 140 s on 16 vCPUs (Intel Xeon)."]}